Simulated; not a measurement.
{"formula": "BaFe12O19", "space_group": "P6_3/mmc", "property": "the electronic and static permittivities, Born charges and optical vibrations at Γ", "method": {"name": "the dielectric response, starting from the crystal as relaxed in r²SCANh", "program": "our DFT code", "run_in": "r²SCAN, with HSE06's ε∞", "as_run": ["A magnet's response isn't set up here in r²SCANh, so the crystal was relaxed again in r²SCAN. Its cell is then the same size, and its gap on the k-mesh is 0.88 eV."], "in_general": "Perturbation theory gives the electronic permittivity and, except in most magnets, the Born charges. Where it can't take the ground state's functional, another stands in. Harmonic vibrations give the ions' part. Against measurements, r²SCAN's electronic permittivity was typically 5% off (HSE06's 2%), at worst 31% high or 66% low, and the top frequency 3%. Across 120 crystals, r²SCAN's static permittivity was typically 4% off below 20, and 21% above. Our DFT code gives the electrons' response and force constants. A repeat uses VASP. Our own scripts take slopes where runs give only forces or Berry phases, impose symmetry and sum rules, find the modes, and apply Gonze and Lee's formulas.", "caveats": ["Our DFT code calculated the vibrations at Γ and the Born charges in r²SCAN, from the forces and the Berry phases with atoms moved, for the relaxed crystal, in its magnetic order. Perturbation theory here doesn't take that functional with spin, so the electronic permittivity is HSE06's, on the same structure. In our tests HSE06's electronic permittivity was 5% below the measured one in MnO, and 7 to 25% below PBEsol+U's in four oxides."]}, "notes": ["Our DFT code calculated the vibrations at Γ and the Born charges in r²SCAN, from the forces and the Berry phases with atoms moved, for the relaxed crystal, in its magnetic order. Perturbation theory here doesn't take that functional with spin, so the electronic permittivity is HSE06's, on the same structure. In our tests HSE06's electronic permittivity was 5% below the measured one in MnO, and 7 to 25% below PBEsol+U's in four oxides."], "caution": "Some of these results are doubtful; see the notes after them.", "values": {"electronic_permittivity": "5.59 (in HSE06, on the structure from r²SCAN)", "static_permittivity": null, "refractive_index": "2.364 (in HSE06, on the structure from r²SCAN)", "birefringence": "0.131 (in HSE06, on the structure from r²SCAN)", "lowest_optical_vibration_at_Γ_in_cm⁻¹": "-34 (in r²SCAN)", "highest_vibration_at_Γ_without_the_longitudinal_shift_in_cm⁻¹": "688 (in r²SCAN)", "highest_vibration_at_Γ_with_the_longitudinal_shift_in_cm⁻¹": 723}, "structure": {"cell": {"a": 5.876, "c": 23.096}, "sites": [["Ba", "2c", "1/3", "2/3", 0.25], ["Fe", "2a", 0, 0, 0], ["Fe", "2b", 0, 0, 0.25], ["Fe", "4f", "1/3", "2/3", 0.5271], ["Fe", "4f", "1/3", "2/3", 0.6903], ["Fe", "12k", 0.1687, 0.3374, 0.1082], ["O", "4e", 0, 0, 0.1511], ["O", "4f", "1/3", "2/3", 0.0548], ["O", "6h", 0.8182, 0.6364, 0.25], ["O", "12k", 0.1569, 0.3138, 0.5519], ["O", "12k", 0.4982, -0.0036, 0.1493]], "relaxed_in": "r²SCANh", "starting_structure": "a measured one from the Crystallography Open Database"}, "notes_on_the_results": {"notes": ["A magnet's response isn't set up here in r²SCANh, so the crystal was relaxed again in r²SCAN. Its cell is then the same size, and its gap on the k-mesh is 0.88 eV.", "Electronic permittivity ε∞, with the ions held: 5.79 in the plane of a and b and 5.18 along c, with a mean of 5.59. Well below the gap and above the vibrations, the mean gives a refractive index of 2.364, and the birefringence is 0.131, with the lower index for a field along c.", "Born charges in e, as means over directions, with their range over an element's sites: Ba +2.85, Fe +3.20 to +4.82, O −2.90 to −2.29.", "The static permittivity is too unsure to count as a result. A polar vibration, at 34i cm⁻¹, is too near zero to tell whether the crystal would distort, since for such a vibration a real frequency under 58 cm⁻¹ can't be told from an imaginary one. From the electrons and the real vibrations alone, the static permittivity would be 21.4 in the plane of a and b and 20.1 along c, with a mean of 21.0.", "Optical vibrations at Γ, without the longitudinal shift, run from 34i to 688 cm⁻¹, and number 189. The lowest one's kinetic energy is 91% Fe, and the highest one's 99% O. With the field that a long polar wave brings, the highest frequency in any direction is 723 cm⁻¹, and that vibration's kinetic energy is 77% O and 23% Fe.", "By site, the lowest vibration's kinetic energy is 89% Fe2.", "For comparison, the crystal was relaxed again and calculated wholly in PBEsol, with a U of 3.5 eV on Fe. Its volume there is 0.6% larger. That gives a mean electronic permittivity of 7.77 and a static one of 39.2, with the lowest vibration at 30 cm⁻¹."], "on_the_method": {"caveats": ["The static permittivity is too unsure to count as a result. A polar vibration, at 34i cm⁻¹, is too near zero to tell whether the crystal would distort, since for such a vibration a real frequency under 58 cm⁻¹ can't be told from an imaginary one."]}}, "run_times": {"this_calculation": ["Our DFT code, r²SCAN single point, 3 runs (64 atoms, spin-polarised): from 15 s (16 k-points) to 71 s (98 k-points) on 16 vCPUs, summing to 2.4 min.", "Our DFT code, r²SCAN relaxation (64 atoms, 50 k-points, spin-polarised, 5 steps): 41 s on 16 vCPUs (AMD EPYC).", "Our DFT code, r²SCAN single point with band energies, 3 runs (64 atoms, 98 k-points, spin-polarised): from 70 s (bands at 3 k-points) to 6.3 min (bands at 14 k-points) on 16 vCPUs, summing to 9.9 min.", "Our DFT code, r²SCAN finite-difference Γ-point phonons with their ground state (64 atoms, 54 k-points, spin-polarised): 1.9 h on 16 vCPUs (Intel Xeon).", "Our DFT code, r²SCAN single point with Berry-phase polarisation, 29 runs (64 atoms, 98 k-points, spin-polarised): 5.9 to 47 min each on 32 vCPUs, summing to 8.2 h.", "Our DFT code, HSE06 single point (64 atoms, 16 k-points, spin-polarised): 3.5 min on 16 vCPUs (Intel Xeon).", "Our DFT code, HSE06 DFPT permittivity and Born charges with their ground state (64 atoms, 16 k-points, spin-polarised): 9.0 h on 32 vCPUs (AMD EPYC).", "Our DFT code, PBEsol+U single point (64 atoms, 16 k-points, spin-polarised): 35 s on 4 vCPUs (AMD EPYC).", "Our DFT code, PBEsol+U single point (64 atoms, 98 k-points, spin-polarised): 67 s on 16 vCPUs (AMD EPYC).", "Our DFT code, PBEsol+U relaxation (64 atoms, 16 k-points, spin-polarised, 5 steps): 19 s on 16 vCPUs (AMD EPYC).", "Our DFT code, PBEsol+U single point with band energies, 3 runs (64 atoms, 98 k-points, spin-polarised): from 37 s (bands at 3 k-points) to 1.8 min (bands at 28 k-points) on 16 vCPUs, summing to 3.7 min.", "Our DFT code, PBEsol+U DFPT Γ-point phonons, permittivity and Born charges with their ground state (64 atoms, 50 k-points, 72-point k-mesh for the field's response in a reduced basis, spin-polarised): 2.0 h on 32 vCPUs (AMD EPYC).", "Together these used 653 vCPU-hours."]}}